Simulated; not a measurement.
{"series": "Responses to fields and strains: Hf0.5Zr0.5O2 with n Sc on cation sites and n H on anion sites, in a cell of 32 formula units, stress-free", "what_changes": "the number n", "about": "These values are gathered from the members' own records, and the series may have further members that aren't given here. A pair of members is compared in the methods that have both. The methods disagree on it if two put it in opposite orders, each by more than any stated margin, and it's otherwise too close to tell if one is within that margin. Signs are counted likewise. A percentage is null where the mean size is within the margin. Agreement between methods doesn't show that they're right.", "quantities": [{"quantity": "the polar phase's mean static permittivity", "methods_and_checks": ["DFT, for one domain at 0 K, from structures that the learned potential PET-MAD proposed. Each functional has its own relaxations. Against measurements, the static permittivity of stress-free cells in r²SCAN+rVV10 had errors of −31 to +145% (8 values) in HfO2 and its alloys and −11 to +27% (6 values) in ZrO2 and its alloys."], "members": [{"member": "n = 0 (Hf16Zr16O64)", "r²SCAN+rVV10": 22.9, "r²SCAN": 23.6, "PBEsol": 24.2, "LDA": 22.7, "HSE06": 22.7}, {"member": "n = 1 (Zr16Hf15ScO63H)", "r²SCAN+rVV10": 22.7, "r²SCAN": 23.5, "PBEsol": 24.0, "LDA": 22.6, "HSE06": 22.5}, {"member": "n = 2 (Hf15Zr15Sc2O62H2)", "r²SCAN+rVV10": 22.5, "r²SCAN": 23.1, "PBEsol": 23.7, "LDA": 22.3, "HSE06": 22.2}], "agreement": {"margin": 0.2, "all methods": {"on_each_member's_sign": {"agree": 3, "disagree": 0}, "on_each_pair's_order": {"agree": 1, "disagree": 0, "too_close_to_tell": 2}}, "r²SCAN against r²SCAN+rVV10": {"on_each_member's_sign": {"agree": 3, "disagree": 0}, "on_each_pair's_order": {"agree": 1, "disagree": 0, "too_close_to_tell": 2}, "mean_difference": 0.7, "mean_absolute_difference_as_percent_of_the_mean_size": 3.1, "mean_absolute_difference_in_changes_between_members_as_percent_of_their_mean_size": 50.0}, "PBEsol against r²SCAN+rVV10": {"on_each_member's_sign": {"agree": 3, "disagree": 0}, "on_each_pair's_order": {"agree": 1, "disagree": 0, "too_close_to_tell": 2}, "mean_difference": 1.27, "mean_absolute_difference_as_percent_of_the_mean_size": 5.6, "mean_absolute_difference_in_changes_between_members_as_percent_of_their_mean_size": 25.0}, "LDA against r²SCAN+rVV10": {"on_each_member's_sign": {"agree": 3, "disagree": 0}, "on_each_pair's_order": {"agree": 1, "disagree": 0, "too_close_to_tell": 2}, "mean_difference": -0.167, "mean_absolute_difference_as_percent_of_the_mean_size": 0.7, "mean_absolute_difference_in_changes_between_members_as_percent_of_their_mean_size": 25.0}, "HSE06 against r²SCAN+rVV10": {"on_each_member's_sign": {"agree": 3, "disagree": 0}, "on_each_pair's_order": {"agree": 1, "disagree": 0, "too_close_to_tell": 2}, "mean_difference": -0.233, "mean_absolute_difference_as_percent_of_the_mean_size": 1.0, "mean_absolute_difference_in_changes_between_members_as_percent_of_their_mean_size": 25.0}}}, {"quantity": "the polar phase's e33, in C/m²", "methods_and_checks": ["DFT, for one domain at 0 K, from structures that the learned potential PET-MAD proposed. Each functional has its own relaxations. Signs are for an axis along the polarisation, as counted from the fluorite structure. This quantity wasn't checked against measurements in HfO2 or ZrO2."], "members": [{"member": "n = 0 (Hf16Zr16O64)", "r²SCAN+rVV10": -1.52, "r²SCAN": -1.37, "PBEsol": -1.44, "LDA": -1.61, "HSE06": -1.35}, {"member": "n = 1 (Zr16Hf15ScO63H)", "r²SCAN+rVV10": -1.43, "r²SCAN": -1.28, "PBEsol": -1.36, "LDA": -1.54, "HSE06": -1.26}, {"member": "n = 2 (Hf15Zr15Sc2O62H2)", "r²SCAN+rVV10": -1.35, "r²SCAN": -1.2, "PBEsol": -1.29, "LDA": -1.47, "HSE06": -1.18}], "agreement": {"margin": 0.015, "all methods": {"on_each_member's_sign": {"agree": 3, "disagree": 0}, "on_each_pair's_order": {"agree": 3, "disagree": 0}}, "r²SCAN against r²SCAN+rVV10": {"on_each_member's_sign": {"agree": 3, "disagree": 0}, "on_each_pair's_order": {"agree": 3, "disagree": 0}, "mean_difference": 0.15, "mean_absolute_difference_as_percent_of_the_mean_size": 10.5, "mean_absolute_difference_in_changes_between_members_as_percent_of_their_mean_size": 0.0}, "PBEsol against r²SCAN+rVV10": {"on_each_member's_sign": {"agree": 3, "disagree": 0}, "on_each_pair's_order": {"agree": 3, "disagree": 0}, "mean_difference": 0.07, "mean_absolute_difference_as_percent_of_the_mean_size": 4.9, "mean_absolute_difference_in_changes_between_members_as_percent_of_their_mean_size": 11.8}, "LDA against r²SCAN+rVV10": {"on_each_member's_sign": {"agree": 3, "disagree": 0}, "on_each_pair's_order": {"agree": 3, "disagree": 0}, "mean_difference": -0.107, "mean_absolute_difference_as_percent_of_the_mean_size": 7.4, "mean_absolute_difference_in_changes_between_members_as_percent_of_their_mean_size": 17.6}, "HSE06 against r²SCAN+rVV10": {"on_each_member's_sign": {"agree": 3, "disagree": 0}, "on_each_pair's_order": {"agree": 3, "disagree": 0}, "mean_difference": 0.17, "mean_absolute_difference_as_percent_of_the_mean_size": 11.9, "mean_absolute_difference_in_changes_between_members_as_percent_of_their_mean_size": 0.0}}}, {"quantity": "the polar phase's d33 with its plane clamped, in pm/V", "methods_and_checks": ["DFT, for one domain at 0 K, from structures that the learned potential PET-MAD proposed. Each functional has its own relaxations. Signs are for an axis along the polarisation, as counted from the fluorite structure. This quantity wasn't checked against measurements in HfO2 or ZrO2."], "members": [{"member": "n = 0 (Hf16Zr16O64)", "r²SCAN+rVV10": -3.88, "r²SCAN": -3.48, "PBEsol": -3.82, "LDA": -4.16, "HSE06": -3.32}, {"member": "n = 1 (Zr16Hf15ScO63H)", "r²SCAN+rVV10": -3.69, "r²SCAN": -3.28, "PBEsol": -3.64, "LDA": -3.99, "HSE06": -3.12}, {"member": "n = 2 (Hf15Zr15Sc2O62H2)", "r²SCAN+rVV10": -3.48, "r²SCAN": -3.07, "PBEsol": -3.47, "LDA": -3.8, "HSE06": -2.94}], "agreement": {"margin": 0.05, "all methods": {"on_each_member's_sign": {"agree": 3, "disagree": 0}, "on_each_pair's_order": {"agree": 3, "disagree": 0}}, "r²SCAN against r²SCAN+rVV10": {"on_each_member's_sign": {"agree": 3, "disagree": 0}, "on_each_pair's_order": {"agree": 3, "disagree": 0}, "mean_difference": 0.407, "mean_absolute_difference_as_percent_of_the_mean_size": 11.0, "mean_absolute_difference_in_changes_between_members_as_percent_of_their_mean_size": 2.5}, "PBEsol against r²SCAN+rVV10": {"on_each_member's_sign": {"agree": 3, "disagree": 0}, "on_each_pair's_order": {"agree": 3, "disagree": 0}, "mean_difference": 0.04, "mean_absolute_difference_as_percent_of_the_mean_size": 1.1, "mean_absolute_difference_in_changes_between_members_as_percent_of_their_mean_size": 12.5}, "LDA against r²SCAN+rVV10": {"on_each_member's_sign": {"agree": 3, "disagree": 0}, "on_each_pair's_order": {"agree": 3, "disagree": 0}, "mean_difference": -0.3, "mean_absolute_difference_as_percent_of_the_mean_size": 8.1, "mean_absolute_difference_in_changes_between_members_as_percent_of_their_mean_size": 10.0}, "HSE06 against r²SCAN+rVV10": {"on_each_member's_sign": {"agree": 3, "disagree": 0}, "on_each_pair's_order": {"agree": 3, "disagree": 0}, "mean_difference": 0.557, "mean_absolute_difference_as_percent_of_the_mean_size": 15.1, "mean_absolute_difference_in_changes_between_members_as_percent_of_their_mean_size": 7.5}}}, {"quantity": "the tetragonal phase's mean static permittivity", "methods_and_checks": ["DFT, for one domain at 0 K, from structures that the learned potential PET-MAD proposed. Each functional has its own relaxations. Against measurements, the static permittivity of stress-free cells in r²SCAN+rVV10 had errors of −31 to +145% (8 values) in HfO2 and its alloys and −11 to +27% (6 values) in ZrO2 and its alloys."], "members": [{"member": "n = 0 (Hf16Zr16O64)", "r²SCAN+rVV10": 60.2, "r²SCAN": 77.3, "PBEsol": 63.4, "LDA": 46.2, "HSE06": 62.9}, {"member": "n = 1 (Zr16Hf15ScO63H)", "r²SCAN+rVV10": 57.2, "r²SCAN": 73.4, "PBEsol": 60.7, "LDA": 44.8, "HSE06": 60.6}, {"member": "n = 2 (Hf15Zr15Sc2O62H2)", "r²SCAN+rVV10": 54.5, "r²SCAN": 62.7, "PBEsol": 57.7, "LDA": 43.2, "HSE06": 55.9}], "agreement": {"margin": 0.5, "all methods": {"on_each_member's_sign": {"agree": 3, "disagree": 0}, "on_each_pair's_order": {"agree": 3, "disagree": 0}}, "r²SCAN against r²SCAN+rVV10": {"on_each_member's_sign": {"agree": 3, "disagree": 0}, "on_each_pair's_order": {"agree": 3, "disagree": 0}, "mean_difference": 13.8, "mean_absolute_difference_as_percent_of_the_mean_size": 24.1, "mean_absolute_difference_in_changes_between_members_as_percent_of_their_mean_size": 156.1}, "PBEsol against r²SCAN+rVV10": {"on_each_member's_sign": {"agree": 3, "disagree": 0}, "on_each_pair's_order": {"agree": 3, "disagree": 0}, "mean_difference": 3.3, "mean_absolute_difference_as_percent_of_the_mean_size": 5.8, "mean_absolute_difference_in_changes_between_members_as_percent_of_their_mean_size": 5.3}, "LDA against r²SCAN+rVV10": {"on_each_member's_sign": {"agree": 3, "disagree": 0}, "on_each_pair's_order": {"agree": 3, "disagree": 0}, "mean_difference": -12.6, "mean_absolute_difference_as_percent_of_the_mean_size": 21.9, "mean_absolute_difference_in_changes_between_members_as_percent_of_their_mean_size": 47.4}, "HSE06 against r²SCAN+rVV10": {"on_each_member's_sign": {"agree": 3, "disagree": 0}, "on_each_pair's_order": {"agree": 3, "disagree": 0}, "mean_difference": 2.5, "mean_absolute_difference_as_percent_of_the_mean_size": 4.4, "mean_absolute_difference_in_changes_between_members_as_percent_of_their_mean_size": 35.1}}}, {"quantity": "the monoclinic phase's mean static permittivity", "methods_and_checks": ["DFT, for one domain at 0 K, from structures that the learned potential PET-MAD proposed. Each functional has its own relaxations. Against measurements, the static permittivity of stress-free cells in r²SCAN+rVV10 had errors of −31 to +145% (8 values) in HfO2 and its alloys and −11 to +27% (6 values) in ZrO2 and its alloys."], "members": [{"member": "n = 0 (Hf16Zr16O64)", "r²SCAN+rVV10": 18.5, "r²SCAN": 18.8, "PBEsol": 19.4, "LDA": 18.5, "HSE06": 18.1}, {"member": "n = 1 (Zr16Hf15ScO63H)", "r²SCAN+rVV10": 18.3, "r²SCAN": 18.6, "PBEsol": 19.2, "LDA": 18.2, "HSE06": 17.9}, {"member": "n = 2 (Hf15Zr15Sc2O62H2)", "r²SCAN+rVV10": 18.0, "r²SCAN": 18.3, "PBEsol": 18.8, "LDA": 17.9, "HSE06": 17.6}], "agreement": {"margin": 0.2, "all methods": {"on_each_member's_sign": {"agree": 3, "disagree": 0}, "on_each_pair's_order": {"agree": 2, "disagree": 0, "too_close_to_tell": 1}}, "r²SCAN against r²SCAN+rVV10": {"on_each_member's_sign": {"agree": 3, "disagree": 0}, "on_each_pair's_order": {"agree": 2, "disagree": 0, "too_close_to_tell": 1}, "mean_difference": 0.3, "mean_absolute_difference_as_percent_of_the_mean_size": 1.6, "mean_absolute_difference_in_changes_between_members_as_percent_of_their_mean_size": 0.0}, "PBEsol against r²SCAN+rVV10": {"on_each_member's_sign": {"agree": 3, "disagree": 0}, "on_each_pair's_order": {"agree": 2, "disagree": 0, "too_close_to_tell": 1}, "mean_difference": 0.867, "mean_absolute_difference_as_percent_of_the_mean_size": 4.7, "mean_absolute_difference_in_changes_between_members_as_percent_of_their_mean_size": 20.0}, "LDA against r²SCAN+rVV10": {"on_each_member's_sign": {"agree": 3, "disagree": 0}, "on_each_pair's_order": {"agree": 2, "disagree": 0, "too_close_to_tell": 1}, "mean_difference": -0.0667, "mean_absolute_difference_as_percent_of_the_mean_size": 0.4, "mean_absolute_difference_in_changes_between_members_as_percent_of_their_mean_size": 20.0}, "HSE06 against r²SCAN+rVV10": {"on_each_member's_sign": {"agree": 3, "disagree": 0}, "on_each_pair's_order": {"agree": 2, "disagree": 0, "too_close_to_tell": 1}, "mean_difference": -0.4, "mean_absolute_difference_as_percent_of_the_mean_size": 2.2, "mean_absolute_difference_in_changes_between_members_as_percent_of_their_mean_size": 0.0}}}]}